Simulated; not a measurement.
{"reaction": "SeMeEt → SeMe + Et", "what": "Loss of Et from ethyl(methyl)selenium as a radical, in the gas", "ligands": {"Me": "methyl", "Et": "ethyl"}, "about": "Each species is calculated as one uncharged molecule in vacuum, in its lowest form found, whatever its form in a real solid, liquid or vapour. Molecules are chosen to fill series, and some have never been made.", "series": ["Loss of Et from MMeEt as a radical, in the gas", "Loss of X from SeMeX as a radical, in the gas", "Loss of Et from SeEtZ as a radical, in the gas"], "method": {"program": "The DFT code, in Gaussian basis sets, with all electrons and scalar relativity (X2C).", "structures": "Shapes, conformers and spins were searched with the learned potential OrbMol-v2. The lowest few of each spin were then relaxed in PBE0-D3(BJ), which also gave the harmonic vibrations. That used x2c-TZVPPall on C and H, and the energies' basis on other atoms.", "energies": "Single points on those structures, each with a search for lower electronic states, in x2c-TZVPPall (quadruple zeta from K on) with added diffuse functions, and with no counterpoise correction. Open shells are unrestricted, and so is a singlet where that lowers it. Each species has the spin that is lowest in ωB97M-V, which is the main method. ωB97M(2) is a double hybrid.", "CCSD(T)": "On restricted Hartree–Fock orbitals, in x2c-TZVPPall, plus MP2's change on going to x2c-QZVPPall with added diffuse functions. Hf to Hg instead have cc-pwCVTZ-PP and cc-pwCVQZ-PP, with core potentials. The valence is correlated, with any shells just under it, and the rest is frozen. It isn't extrapolated to a complete basis.", "thermal_terms": "An ideal gas at 1 bar, of rigid rotors with PBE0-D3(BJ)'s unscaled harmonic vibrations. The entropy of modes under about 100 cm⁻¹ is damped by Grimme's formula. Only one conformer counts, so entropies and free energies of floppy molecules are rough. All the methods share these terms, and the spin–orbit shift.", "charges_and_bond_orders": "Intrinsic charges and spin populations come from the DFT code's own form of intrinsic atomic orbitals, and bond orders are Wiberg–Mayer indices in similar orbitals.", "spin_orbit_coupling": "Only degenerate radicals' first-order lowering is counted, from their PBE0 orbitals, or for a free atom from the DFT code's built-in PBE atom."}, "check_against_measurements": "On 36 measured main-group bond enthalpies (nearly all to H, halogens or alkyls, and none of them to Ga or In), ωB97M-V is off by a mean of 10 kJ/mol (3.1%), and passes the marks that were set beforehand. Its changes between like molecules are 18% off, and 40 of the 40 clear ones have the right sign. The other methods' mean errors are PBE0-D3(BJ) 4.7% on 39, r²SCAN-D4 5.4% on 39, ωB97M(2) 3.3%, CCSD(T) 3.3% on 38. Cases that the two ωB97M functionals were probably fitted to don't count for those.", "check_of_the_search": "Of 139 random reactions that were searched again, with 2.5 times the effort and other random starts, 0 of 263 species and 2 of 32 saddles came out over 4 kJ/mol lower. The largest fall in a barrier was 41 kJ/mol (13%). The reaction enthalpies moved by a mean of 0.1 kJ/mol (0.04%). That leaves out 1 whose repeat hadn't ended.", "products_less_reactants": {"enthalpy_at_298_K_kJ_per_mol": {"ωB97M-V": 250.8, "PBE0-D3(BJ)": 249.5, "r²SCAN-D4": 234.3, "ωB97M(2)": 262.3, "CCSD(T)": 257.8}, "agreement": "The 5 values agree on its sign. They span 28 kJ/mol, or 11% of ωB97M-V's.", "its_parts_kJ_per_mol": {"ωB97M-V electronic energy": 279.3, "spin–orbit shift": -10.4, "PBE0-D3(BJ) zero-point energy": -22.7, "heating to 298 K": 4.6}, "PBE0-D3(BJ)_entropy_at_298_K_J_per_mol_K": 170, "ωB97M-V_Gibbs_energy_at_1_bar_kJ_per_mol": {"298 K": 200, "500 K": 165, "700 K": 130}, "D3(BJ)_dispersion's_part_of_PBE0's_value_kJ_per_mol": 9.6}, "the_broken_bond_in_PBE0-D3(BJ)": {"ligand": "Et", "distances_Å": {"Se–C": 1.951}, "bond_order": 0.99, "relaxed_force_constant_N_per_m": 249, "ligand's_intrinsic_charge_e": -0.05, "ligand's_Bader_charge_e": -0.07, "electronic_energy_to_part_the_unrelaxed_fragments_kJ_per_mol": 306, "their_relaxation_afterwards_kJ_per_mol": {"the rest": 0, "the ligand": -28}}, "ceilings_on_the_rate": {"method": "A rough ceiling, as no path was searched: the equilibrium constant, times the rate at which the two products would rejoin if every collision of hard spheres 5 Å across did so, and at most kT/h. A barrier to rejoining, a change of spin or the need to line up makes the real rate lower, perhaps by powers of ten. It's the forward rate alone, in the high-pressure limit, so a small molecule at a reactor's pressure can be far slower, and a surface far faster. The rates aren't checked against measurements, and an error of 10 kJ/mol changes one 8-fold at 300 °C. The methods share their entropies, whose error can be tenfold too, and isn't in the spread.", "200 °C": {"log10_of_the_rate_per_s": {"ωB97M-V": -8.8, "PBE0-D3(BJ)": -8.7, "r²SCAN-D4": -7.0, "ωB97M(2)": -10.1, "CCSD(T)": -9.6}, "spread_across_methods_in_powers_of_ten": 3.1, "in_ωB97M-V": {"set_by": "the products' parting", "ΔH_kJ_per_mol": 251, "log10_of_the_prefactor_of_exp(−ΔH/RT)_per_s": 18.9}}, "300 °C": {"log10_of_the_rate_per_s": {"ωB97M-V": -4.0, "PBE0-D3(BJ)": -3.9, "r²SCAN-D4": -2.5, "ωB97M(2)": -5.1, "CCSD(T)": -4.6}, "spread_across_methods_in_powers_of_ten": 2.5, "in_ωB97M-V": {"set_by": "the products' parting", "ΔH_kJ_per_mol": 251, "log10_of_the_prefactor_of_exp(−ΔH/RT)_per_s": 18.9}}, "400 °C": {"log10_of_the_rate_per_s": {"ωB97M-V": -0.6, "PBE0-D3(BJ)": -0.5, "r²SCAN-D4": 0.7, "ωB97M(2)": -1.5, "CCSD(T)": -1.2}, "spread_across_methods_in_powers_of_ten": 2.2, "in_ωB97M-V": {"set_by": "the products' parting", "ΔH_kJ_per_mol": 251, "log10_of_the_prefactor_of_exp(−ΔH/RT)_per_s": 18.8}}}, "species": [{"species": "SeMeEt", "name": "ethyl(methyl)selenium", "formula": "C3H8Se", "spin": "singlet", "starts_relaxed": {"by the learned potential": 24, "by DFT, until clearly higher": 2}, "in_PBE0-D3(BJ)": {"bonds_to_the_centre": [{"ligand": "Me", "count": 1, "distances_Å": {"Se–C": 1.941}, "bond_order": 1.02, "relaxed_force_constant_N_per_m": 265, "ligand's_intrinsic_charge_e": -0.08}, {"ligand": "Et", "count": 1, "distances_Å": {"Se–C": 1.951}, "bond_order": 0.99, "relaxed_force_constant_N_per_m": 249, "ligand's_intrinsic_charge_e": -0.05}], "angles_degrees": {"C–Se–C": [98]}, "centre's_charge_e": {"intrinsic": 0.13, "Bader": 0.16}, "dipole_moment_D": 1.56, "highest_filled_level_eV": -5.98, "orbital_gap_eV": 5.78, "zero_point_energy_kJ_per_mol": 270.9, "entropy_at_298_K_J_per_mol_K": 339, "strongest_harmonic_infrared_bands_[cm⁻¹,km/mol]": [[1262, 24], [3043, 30], [3068, 32], [3112, 23], [3141, 22]], "atoms_Å": "Se 0.000 0.000 0.000; C -1.117 -1.193 1.047; H -2.114 -0.770 1.157; H -1.182 -2.127 0.491; H -0.674 -1.387 2.021; C 0.425 1.490 2.476; C -0.211 1.592 1.107; H -0.021 0.687 3.065; H 1.495 1.292 2.397; H 0.288 2.421 3.033; H 0.245 2.388 0.516; H -1.279 1.803 1.171"}}, {"species": "SeMe", "name": "methylselenium", "formula": "CH3Se", "spin": "doublet", "⟨S²⟩_in_ωB97M-V": 0.753, "starts_relaxed": {"by the learned potential": 16, "by DFT, until clearly higher": 3}, "in_PBE0-D3(BJ)": {"bonds_to_the_centre": [{"ligand": "Me", "count": 1, "distances_Å": {"Se–C": 1.932}, "bond_order": 1.06, "relaxed_force_constant_N_per_m": 264, "ligand's_intrinsic_charge_e": -0.04}], "centre's_charge_e": {"intrinsic": 0.04, "Bader": 0.06}, "centre's_intrinsic_spin_population": 0.99, "dipole_moment_D": 1.49, "highest_filled_level_eV": -6.3, "orbital_gap_eV": 2.54, "zero_point_energy_kJ_per_mol": 92.3, "entropy_at_298_K_J_per_mol_K": 254, "strongest_harmonic_infrared_bands_[cm⁻¹,km/mol]": [[520, 29], [1366, 6], [1459, 12], [3056, 5], [3144, 7]], "atoms_Å": "Se 0.000 0.000 0.000; C -0.362 -0.458 -1.841; H -1.317 -0.046 -2.160; H 0.434 0.002 -2.432; H -0.327 -1.535 -1.984"}}, {"species": "Et", "name": "ethyl radical", "formula": "C2H5", "smiles": "[CH2]C", "spin": "doublet", "⟨S²⟩_in_ωB97M-V": 0.753}], "run_times": ["search over shapes, conformers and spins, with the learned potential OrbMol-v2, 3 runs (5 to 12 atoms): 14 to 45 s each on 4 vCPUs (AMD EPYC, Intel Xeon).", "PBE0-D3(BJ) relaxations and vibrations, in the DFT code, 3 runs (5 to 12 atoms): 20 to 79 s each on 4 vCPUs (AMD EPYC).", "single points in four functionals, with PBE0's charges and bond orders, in the DFT code, 3 runs (5 to 12 atoms): 19 to 62 s each on 4 vCPUs (AMD EPYC).", "CCSD(T) in a triple-zeta basis, and MP2 in a quadruple-zeta one, in the DFT code (12 atoms): 36 s on 16 vCPUs (AMD EPYC).", "CCSD(T) in a triple-zeta basis, and MP2 in a quadruple-zeta one, in the DFT code, 2 runs (5 to 7 atoms): 9 to 53 s each on 4 vCPUs (AMD EPYC).", "PBE0-D3(BJ) single points of the two unrelaxed fragments, in the DFT code (5 atoms): 5 s on 4 vCPUs (AMD EPYC)."]}